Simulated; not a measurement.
{"formula": "LaPdGe2", "space_group": "Immm", "property": "optical response and colour of a metal", "method": {"name": "r²SCAN", "program": "dft", "known_error": "In our tests on 21 metals, its reflectance near 633 nm missed the measured one by 4 percentage points in the median, but by 19 to 28 in copper, TiN and AuAl₂, and in an earlier test by 38 in VN."}, "notes": ["The spectrum is that of independent particles, without local fields or spin–orbit coupling. The free electrons' damping isn't calculated, but taken as 0.1 eV. The transitions between bands are smeared by 0.1 eV, and their lifetimes, which would smooth peaks and dips, are left out.", "A reflectance is a flat surface's at normal incidence, and the colour is that of its mirror reflection in daylight. They and ε are means over polarisations. The film is free-standing and has that mean ε, and the sunlight is AM1.5G. The sphere is far smaller than the wavelength, and a value for a range is a mean over photon energy.", "r²SCAN misplaces the f levels of La, so the transitions from or to them are unreliable.", "The lowest plasmon is taken as the first energy at which ε₁ rises through zero with an ε₂ under 2, or under 5 if that zero is sharp. The strongest peak of energy loss can lie far higher. Over 8 eV ε₁ often grazes zero, so the plasmon can be many eV wide, and another zero could have counted. Its energy hasn't been tested against measurement."], "structure": {"cell": {"a": 4.491, "b": 8.91, "c": 16.765}, "sites": [["La", "4g", 0, 0.2441, 0], ["La", "4i", 0, 0, 0.2043], ["Pd", "8l", 0, 0.2464, 0.3508], ["Ge", "4i", 0, 0, 0.4257], ["Ge", "4j", 0.5, 0, 0.0736], ["Ge", "8l", 0, 0.351, 0.1944]], "relaxed_in": "r²SCAN", "starting_structure": "a guess, made by putting other elements into another crystal's structure, and relaxing or resizing it with learned potentials"}, "values": {"unscreened_plasma_energy_of_free_electrons_eV": 3.44, "least_unscreened_plasma_energy_over_polarisations_eV": 2.48, "polarisation_of_plasmon_and_onset": "along a", "lowest_plasmon_eV": 14.82, "interband_onset_eV": null, "reflectance_percent": {"450 nm": 48, "550 nm": 48, "633 nm": 51, "650 nm": 51}, "permittivity_at_633_nm": {"ε1": 1.4, "ε2": 18}, "interband_ε2": {"0.5 eV": 46, "0.75 eV": 30, "1 eV": 29, "1.25 eV": 25, "1.5 eV": 22, "2 eV": 17, "3 eV": 14, "5 eV": 9.2}, "colour_CIELAB": {"L*": 75, "a*": 1, "b*": 1, "C*": 2}, "sunlight_absorbed_by_an_opaque_piece_percent": 46, "daylight_through_a_10_nm_film_percent": 27, "width_of_hyperbolic_range_eV": 0.0, "absorption_of_a_small_sphere_in_water_um2_per_um3": {"400 to 700 nm": 15, "700 to 1350 nm": 5.9}, "mean_interband_ε2_from_800_to_2500_nm": 29}, "ground_state": {"method": "r²SCAN", "program": "dft", "energy_above_hull_meV_per_atom": 30, "magnetic_order": "none"}, "notes_on_the_results": {"notes": ["The free electrons' plasma energy is 3.44 eV (4.0 along a, 2.5 along b and 3.7 along c). The plasmon is given for light polarised along a, where the crystal conducts best. That polarisation's ε₁ first rises through zero at 1.20 eV, but with an ε₂ of 15 that is too damped to count as a plasmon. The lowest zero that is sharp, or has little loss, is the plasmon at 14.82 eV.", "For light polarised along a, the ε₂ of the transitions between bands is already over 1 at 0.3 eV, the lowest energy that is looked at, so no onset is given. A clear window, in which it stays under 1 just above the plasmon, is looked for only where the plasmon lies under 5 eV.", "At 633 nm, by axis, ε is 5.4 + 16i along a, 3.4 + 18i along b and −4.8 + 20i along c. Depending on the polarisation, it reflects 45% along a, 49% along b and 59% along c, a contrast of 13 points by the unrounded values.", "The absorption of a small sphere of it in water has no strong, clear peak between 0.5 and 5 eV, but rises to 55 μm² per μm³ by 5 eV. The sphere's plasmon needs ε₁ near −3.5 and a small ε₂.", "From 0.62 eV to 4.61 eV, ε₁ is negative for one polarisation and positive for another. But to count as hyperbolic it has to be larger in size than ε₂ in both, and no such range is 0.05 eV wide. Within that stretch it comes nearest at 0.92 eV, where ε is −11 + 22i along a, 12 + 30i along b and −0.47 + 40i along c.", "The remaining notes are on the crystal's structure and ground state.", "The crystal lies 30 meV per atom above another structure of this formula, one built by analogy with a form of NdPdGe₂, in space group Cmcm."]}, "run_times": {"this_property": ["r²SCAN single point with independent-particle optics (16 atoms, 192 k-points, 96-point k-mesh for the optics, 280 bands, k·p interpolation between the k-points): 2.5 min on 16 vCPUs (Intel Xeon)."]}}